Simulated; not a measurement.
{"material": "amorphous Hf₆₂Si₃₈ oxynitride with 27% N", "family": "amorphous high-κ oxides", "design": {"base": "Hf", "second": "Si", "second_percent": 38, "third": null, "third_percent": 0, "fourth": null, "fourth_percent": 0, "nitrogen": 27}, "nominal_atomic_percent": {"Hf": 22.45, "N": 17.22, "O": 46.57, "Si": 13.76}, "method": "One cell of this glass, which learned potentials quenched from the melt and DFT then relaxed. One cell's values scatter about the glass's. Springs kept the hot anions from pairing. So fast a quench leaves more disorder than a real glass has, and the composition may really crystallise or unmix. VASP then calculated the cells in r²SCAN+rVV10 at one k-point, without spin. A cell counts as relaxed if no force is over 0.15 eV/Å. A learned potential proposes how the ions follow a strain or a field, and directions in which it slides are pinned. That can leave one cell's modulus a fifth too high. The moduli are Voigt's averages, an upper bound. Neighbours are counted within 1.32 times the cation's usual distance to its three nearest anions, and their means are over the cations. The mean bond length averages each kind of bond's median. The formation energy is from the elements' crystals and molecules, whose runs had their own cutoff and k-meshes, with no correction. The electrons' responses are plain r²SCAN's. The spectrum is of independent electrons on a finer mesh, with the empty bands raised by HSE06's shift. Tauc's line is fitted where α is 30,000 to 200,000 per cm, and no gap is given where it ends well below the cells' lowest transitions. The index is at 633 nm, from ε∞ in a finite field, with that spectrum's dispersion.", "check_against_measurements": {"summary": "Against measurements on dense films and bulk glasses of oxides and oxynitrides, this method's mean error, and its root-mean-square error in a change, were: density 1% low and 5% (45 cases); Young's modulus 18% low and 21% (29 cases); index 1% high and 3% (34 cases); dielectric constant κ 3% low and 37% (76 cases); Tauc gap 13% low and 23% (31 cases, and 1 with no value). Over amorphous materials of all sorts, they were 1% high and 2% for 50 bond lengths, and 1% high and 13% for 53 coordination numbers. No formation energy or thermal conductivity was compared.", "properties": {"density": {"bar": "met", "least_change_taken_as_resolved": "12%"}, "Young's modulus": {"bar": "missed, with an error in a change of 21% (23% among films), against a bar of 11% and 64% for predicting no change", "least_change_taken_as_resolved": "26%"}, "refractive index": {"bar": "missed, with an error in a change of 4.1% among films, against a bar of 3.5% and 19% for predicting no change", "least_change_taken_as_resolved": "7%"}, "dielectric constant κ": {"bar": "missed, with an error in a change of 37% (45% among films), against a bar of 15% and 90% for predicting no change", "least_change_taken_as_resolved": "57%"}, "Tauc gap": {"bar": "missed, with an error in a change of 23%, against a bar of 9% and 39% for predicting no change", "least_change_taken_as_resolved": "26%"}, "mean bond length": {"bar": "missed, with an error in a change of 2.7% among films, against a bar of 2% and 22% for predicting no change", "least_change_taken_as_resolved": "4%"}, "mean coordination number": {"bar": "missed, with an error in a change of 13% (15% among films), against a bar of 10% and 69% for predicting no change", "least_change_taken_as_resolved": "17%"}}}, "atoms_in_the_cell": {"Hf": 23, "N": 18, "O": 47, "Si": 14}, "density_g_per_cm3": 7.185, "mean_coordination": 5.135, "mean_bond_length_angstrom": 1.974, "formation_energy_ev_per_atom": -2.845, "static_dielectric_constant": 15.666, "refractive_index": 2.06, "tauc_gap_ev": 4.654, "electronic_dielectric_constant": 4.098, "hse06_gap_between_levels_at_gamma_ev": 4.518, "failures": ["It gave no elastic constants. They came out unstable, which this method's noise can cause."], "structure_from_the_learned_potential": {"cubic_cell_side_angstrom": 10.858, "positions_angstrom": {"Hf": [[0.92, 9.976, 7.629], [6.768, 10.661, 8.196], [8.133, 3.138, 10.643], [0.432, 4.261, 10.61], [2.438, 5.009, 2.095], [5.912, 2.053, 5.376], [10.321, 0.752, 10.66], [3.733, 8.056, 8.92], [5.087, 2.802, 1.83], [9.238, 5.802, 8.63], [4.526, 9.214, 5.832], [3.251, 6.241, 5.634], [8.26, 8.595, 0.053], [0.293, 2.032, 5.372], [10.602, 9.281, 2.283], [5.613, 9.972, 1.14], [3.905, 4.78, 9.391], [8.081, 0.915, 2.422], [5.02, 6.821, 1.129], [2.523, 10.34, 0.104], [0.121, 5.316, 5.029], [3.073, 8.759, 2.776], [7.071, 7.98, 3.329]], "N": [[1.21, 0.272, 5.974], [6.065, 10.688, 5.75], [4.664, 4.969, 2.091], [9.74, 2.277, 6.835], [9.752, 3.461, 4.524], [2.983, 4.671, 7.538], [1.298, 1.018, 0.73], [7.176, 3.408, 6.35], [5.227, 8.498, 2.614], [0.273, 5.143, 8.784], [8.418, 10.675, 6.975], [1.455, 3.525, 5.78], [3.93, 7.557, 7.013], [9.312, 5.103, 0.104], [5.974, 3.184, 3.607], [0.529, 3.371, 2.121], [10.566, 0.303, 8.682], [8.486, 9.156, 4.642]], "O": [[4.834, 6.424, 9.98], [3.036, 2.773, 2.135], [2.55, 4.281, 10.821], [2.447, 6.516, 9.103], [1.498, 9.013, 1.351], [3.824, 0.586, 9.87], [8.6, 2.979, 2.04], [10.131, 7.098, 4.75], [9.957, 0.255, 2.596], [9.748, 5.305, 2.844], [6.189, 8.638, 7.836], [7.866, 4.304, 8.836], [0.712, 5.916, 1.102], [8.032, 1.454, 8.876], [10.166, 2.715, 10.149], [8.39, 7.438, 6.775], [3.379, 7.889, 4.553], [4.339, 8.812, 10.801], [10.591, 8.733, 6.738], [5.417, 1.241, 7.926], [2.026, 9.228, 9.242], [9.961, 9.672, 0.339], [1.2, 9.434, 3.771], [3.676, 10.502, 1.751], [9.441, 4.989, 6.576], [7.587, 9.712, 2.013], [8.892, 7.556, 9.415], [6.856, 9.897, 10.199], [1.248, 6.325, 6.508], [6.493, 5.938, 7.386], [4.096, 2.63, 5.836], [6.953, 7.393, 1.008], [1.854, 5.58, 3.936], [8.429, 1.163, 0.44], [2.785, 2.008, 7.923], [6.824, 5.989, 3.396], [1.483, 1.222, 3.571], [5.358, 3.827, 8.478], [3.07, 6.965, 1.781], [6.167, 7.85, 5.347], [3.622, 10.258, 7.493], [6.022, 0.96, 1.888], [3.443, 10.389, 4.462], [7.873, 1.063, 4.478], [9.48, 7.584, 1.719], [4.756, 5.258, 4.887], [6.222, 3.304, 0.284]], "Si": [[8.871, 3.508, 6.072], [1.868, 10.739, 4.51], [6.647, 4.325, 7.691], [9.943, 6.041, 1.384], [6.746, 7.447, 6.837], [5.631, 4.881, 3.581], [2.825, 3.158, 6.705], [9.446, 8.197, 5.722], [9.255, 1.036, 7.835], [3.888, 0.855, 8.277], [1.564, 2.006, 2.085], [7.751, 10.537, 5.414], [9.836, 3.659, 2.832], [1.618, 5.654, 7.957]]}}, "structure_relaxed_by_dft": {"cubic_cell_side_angstrom": 10.834, "positions_angstrom": {"Hf": [[1.115, 9.915, 7.547], [6.83, 10.584, 8.199], [8.108, 3.307, 10.768], [0.389, 4.332, 10.576], [2.407, 4.992, 2.097], [5.902, 2.009, 5.368], [10.155, 0.808, 10.485], [3.778, 7.963, 8.953], [5.022, 2.804, 1.813], [9.139, 5.848, 8.491], [4.512, 9.19, 5.797], [3.231, 6.224, 5.623], [8.232, 8.575, 0.079], [0.307, 2.011, 5.27], [10.52, 9.368, 2.329], [5.563, 9.969, 1.129], [3.874, 4.71, 9.393], [7.994, 0.97, 2.428], [5.022, 6.787, 1.15], [2.411, 10.305, 0.093], [0.115, 5.304, 5.003], [3.045, 8.708, 2.74], [7.071, 7.954, 3.292]], "N": [[1.266, 0.316, 5.924], [6.07, 10.625, 5.735], [4.605, 4.948, 2.151], [9.739, 2.2, 6.774], [9.709, 3.45, 4.514], [2.954, 4.653, 7.529], [1.164, 1.017, 0.655], [7.168, 3.355, 6.357], [5.203, 8.48, 2.6], [0.204, 5.222, 8.756], [8.455, 10.533, 6.901], [1.448, 3.505, 5.765], [3.889, 7.569, 7.0], [9.258, 5.155, 0.201], [5.931, 3.144, 3.611], [0.501, 3.381, 2.118], [10.721, 0.252, 8.586], [8.532, 9.145, 4.553]], "O": [[4.847, 6.331, 9.979], [2.986, 2.738, 2.066], [2.48, 4.258, 10.801], [2.468, 6.451, 9.107], [1.424, 8.997, 1.35], [3.83, 0.521, 9.874], [8.503, 3.081, 2.092], [10.148, 7.097, 4.729], [9.875, 0.353, 2.697], [9.773, 5.337, 2.901], [6.198, 8.581, 7.843], [7.869, 4.267, 8.848], [0.708, 5.952, 1.119], [8.248, 1.159, 8.91], [10.071, 2.803, 10.125], [8.44, 7.447, 6.747], [3.375, 7.859, 4.532], [4.355, 8.712, 10.815], [10.67, 8.749, 6.662], [5.468, 1.186, 7.958], [2.09, 9.149, 9.228], [9.854, 9.749, 0.382], [1.2, 9.431, 3.759], [3.604, 10.462, 1.701], [9.407, 4.953, 6.547], [7.532, 9.733, 2.012], [8.819, 7.566, 9.383], [6.826, 9.858, 10.194], [1.234, 6.301, 6.488], [6.627, 5.919, 7.406], [4.084, 2.576, 5.847], [6.96, 7.359, 1.055], [1.862, 5.565, 3.937], [8.344, 1.301, 0.487], [2.829, 2.041, 7.981], [6.787, 5.961, 3.377], [1.491, 1.21, 3.498], [5.33, 3.817, 8.416], [3.057, 6.933, 1.748], [6.19, 7.826, 5.338], [3.559, 10.303, 7.413], [5.943, 0.984, 1.888], [3.477, 10.369, 4.403], [7.826, 1.081, 4.489], [9.448, 7.63, 1.782], [4.776, 5.234, 4.952], [6.137, 3.389, 0.271]], "Si": [[8.858, 3.448, 6.059], [1.909, 10.737, 4.463], [6.659, 4.281, 7.688], [9.932, 6.096, 1.448], [6.785, 7.433, 6.816], [5.6, 4.84, 3.612], [2.814, 3.136, 6.701], [9.487, 8.226, 5.679], [9.367, 0.878, 7.715], [3.916, 0.851, 8.286], [1.501, 1.993, 2.003], [7.748, 10.485, 5.366], [9.798, 3.683, 2.841], [1.591, 5.641, 7.945]]}}, "run_times": ["melt and quench on the learned potential PET-MAD-S 1.6 (with VASP's single points, to correct its pressure), 6 runs (97 to 105 atoms): 3,167 to 5,282 s each on 4 vCPUs (AMD EPYC, Intel Xeon).", "r²SCAN+rVV10 relaxation in VASP, 6 runs (97 to 105 atoms): 215 to 922 s each on 16 vCPUs (AMD EPYC).", "r²SCAN response to a field in VASP, 4 runs (97 to 105 atoms): 958 to 2,479 s each on 16 vCPUs (AMD EPYC, Intel Xeon).", "r²SCAN+rVV10 force constants in VASP, 4 runs (97 to 105 atoms): 517 to 1,013 s each on 16 vCPUs (AMD EPYC, Intel Xeon).", "r²SCAN+rVV10 elastic constants in VASP, with no result: 1,484 s on 16 vCPUs (AMD EPYC).", "HSE06 levels in VASP, 4 runs (97 to 105 atoms): 152 to 248 s each on 16 vCPUs (AMD EPYC, Intel Xeon).", "r²SCAN optical spectrum in VASP, 4 runs (97 to 105 atoms): 465 to 785 s each on 16 vCPUs (AMD EPYC).", "r²SCAN+rVV10 elastic constants in VASP, 5 runs (97 to 105 atoms): 934 to 1,368 s each on 16 vCPUs (AMD EPYC, Intel Xeon)."]}